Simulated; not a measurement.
{"film": "amorphous Ga–Zn oxide (Ga:Zn = 1:1)", "defect": "an oxygen vacancy", "method": "Plane-wave PAW DFT in VASP 6.6.1, with the potentials In_d, Ga_d_GW, Zn, O and H, at 450 eV, in a periodic amorphous cell of about 72 metal atoms, made self-consistent at the one k-point (¼, ¼, ¼). Each run begins with a rough one in PBEsol, which in a charged cell gives a BRMIX warning, as it starts from neutral atoms. Every run is a single point at a structure that r²SCAN relaxed in our DFT code, in a cell that a learned potential had quenched. A defect's structure is a minimum from a search about one site. It needn't be the lowest there, nor its charge the stable one. The cell has one defect for about 100 O, and a uniform background cancels any charge. Its O are matched to the perfect film's by the least movement, which also names any vacant site, and a distance from the defect is from the nearest of that site and its H. r²SCAN and LAK are meta-GGAs, and HSE06 is a screened hybrid. A quadrupole coupling, as NMR sees it, is C_Q = eQV_zz/h, where V_zz is the largest principal value in size of the electric field gradient at the nucleus, with the atoms at rest and no spin. η is that tensor's asymmetry, from 0 to 1, and near 1 the sign of C_Q means little. Q is 2.85783 for ²H, −25.58 for ¹⁷O, 772 for ¹¹⁵In, 107 for ⁷¹Ga and 122 for ⁶⁷Zn, in mb (Pyykkö, Mol. Phys. 116, 1328, 2018), the last good to 8%. The cores are frozen, so their polarisation is left out. The atoms described are any H, any hydroxyl's O, the nearest metal to any H on metal and, where electrons are trapped, the nearby metal or pair of metals whose spheres gain most s electrons in r²SCAN. Beside an H, those must also match the metals that hold the electrons in our DFT code. If that leaves no O or no metal, the most changed one is added, which is that within 4 Å whose 1s level the defect moves most, up or down. In, Ga and Zn count as bonded to O within 2.65, 2.35 and 2.5 Å, and to H within 2.45, 2.2 and 2.25, and H to O within 1.3.", "film's_making": "The film is modelled by 8 cubic, periodic and stoichiometric cells of 162 atoms, with no surface and no hydrogen of their own. A learned potential cooled each from a melt, at 10 K/ps from 1,900 to 700 K, at no pressure. r²SCAN relaxed the cells to zero pressure, though a cube keeps a shear stress of about 1 GPa, and aged them: it put a vacancy (neutral, and +2) or a proton at each O, or a hydride beside each metal atom, relaxed, undid that and relaxed again, and kept any form that was over 0.04 eV lower with no O–O or metal–metal bond. A wider search can still find lower ones. A sputtered or ALD film isn't made so, and its structure may differ.", "known_errors": "Against PySCF's r²SCAN with all electrons in 11 small molecules, the gradients at In, Ga and Zn were on average 10 to 12% too small with the usual potentials, and 2 to 4% with semicore ones, which free the next s and p shells. With either they were about 4% too small at O, and 3% too large at H. In four cells of amorphous InGaZnO₄, semicore potentials raised In's by 10%, Ga's by 9% and Zn's by 4%. No value here is corrected for that. In five defects' cells with the usual potentials, a cutoff of 600 eV or four k-points moved an element's in r²SCAN by under 1% on average. No larger cell was tried, and no second code has repeated a film.", "lab_check": "Against seven measured couplings of Zn, Ga and O in crystalline oxides and hydroxides, r²SCAN's median miss was 20%, which misses our bar of 15%, LAK's 20% and HSE06's 18%. r²SCAN's were 20 to 26% too small at three Ga, 43% at the one Zn, and up to 17% too large at three O. With semicore potentials, which we tried afterwards, its median miss was 18%. We found none at In or H, or in a film.", "series": "Quadrupole couplings: oxygen vacancies in amorphous Ga–Zn oxide (Ga:Zn = 1:1)", "cell": {"name": "cell 7, site 150", "atoms_with_no_defect": "Ga36 Zn36 O90", "side_Å": 12.69, "film's_density_g/cm³": 5.17}, "charge": "0", "metals_about_the_vacant_site_in_the_perfect_film": "Zn4", "atoms_within_4_Å_of_the_defect_or_described_below,_by_their_numbers_in_this_cell,_xyz_in_Å": "the vacant site: 0.00 0.00 0.00; Zn 55: -0.27 -0.40 -1.70; Zn 49: -0.10 -1.73 0.56; Zn 68: 1.78 0.13 -0.60; O 108: -1.54 -1.14 1.72; O 159: 0.74 2.55 0.58; Zn 36: -1.08 2.57 1.19; O 147: 0.11 -3.10 -0.89; O 160: -0.97 2.68 -1.57; Ga 20: -2.97 -0.06 1.35; O 88: 2.92 -1.50 -0.39; O 107: -3.33 -0.05 -0.47; O 148: -1.62 -1.61 -2.51; O 138: -0.18 0.49 -3.43; O 111: 1.18 -2.83 1.66; O 94: -2.71 1.76 1.63; Ga 0: 1.92 -2.89 -1.10; O 129: 3.28 1.12 -1.22; Ga 31: -3.14 -1.58 -1.46; Ga 34: 0.36 3.85 -0.84; Ga 32: -0.31 2.26 -3.24", "nuclei": [{"nucleus": "¹⁷O of atom 147", "is": "the most changed O within 4 Å", "neighbours_(and_how_many_O_each_metal_has)": "Ga at 1.83 Å (4 O), Zn at 1.92 Å (4 O), Zn at 2.00 Å (3 O)", "from_the_defect_Å": 3.23, "in_the_perfect_film": "Ga at 1.84 Å (4 O), Zn at 1.99 Å (5 O), Zn at 2.05 Å (4 O), Zn at 2.11 Å (4 O)", "moved_from_there_Å": 0.48, "in_the_perfect_film_in_r²SCAN": {"C_Q_MHz": 2.64, "η": 0.65}, "C_Q_MHz": {"r²SCAN": 5.32, "LAK": 5.1, "HSE06": 5.43}, "η": {"r²SCAN": 0.42, "LAK": 0.42, "HSE06": 0.43}}, {"nucleus": "⁶⁷Zn of atom 55", "is": "a metal with a share of the trapped electrons", "neighbours": "O at 1.94 and 1.99 Å; nearest metal Zn at 2.38 Å", "from_the_defect_Å": 1.77, "in_the_perfect_film": "O at 1.93, 1.94, 1.98 and 2.11 Å; nearest metal Zn at 2.72 Å", "moved_from_there_Å": 0.47, "s_electrons_gained_in_r²SCAN": 0.12, "in_the_perfect_film_in_r²SCAN": {"C_Q_MHz": 38.8, "η": 0.29}, "C_Q_MHz": {"r²SCAN": 42.3, "LAK": 42.8, "HSE06": 43.5}, "η": {"r²SCAN": 0.57, "LAK": 0.59, "HSE06": 0.63}}, {"nucleus": "⁶⁷Zn of atom 68", "is": "a metal with a share of the trapped electrons", "neighbours": "O at 1.90 and 2.01 Å; nearest metal Zn at 2.38 Å", "from_the_defect_Å": 1.88, "in_the_perfect_film": "O at 1.89, 1.96, 2.07 and 2.22 Å; nearest metal Zn at 3.03 Å", "moved_from_there_Å": 0.55, "s_electrons_gained_in_r²SCAN": 0.1, "in_the_perfect_film_in_r²SCAN": {"C_Q_MHz": 45.8, "η": 0.67}, "C_Q_MHz": {"r²SCAN": 41.3, "LAK": 41.8, "HSE06": 42.5}, "η": {"r²SCAN": 0.66, "LAK": 0.66, "HSE06": 0.71}}], "other_atoms_within_4_Å": {"columns": "the atom (and its neighbours), its distance from the defect in Å, C_Q in MHz in the perfect film in r²SCAN, the same here in r²SCAN, LAK and HSE06, and η here in r²SCAN", "rows": ["Zn 49 (3 O, was 4 O) 1.82 22.7 23.2 23.4 23.5 0.82", "O 108 (GaZn2, was GaZn3) 2.58 -3.52 4.71 4.36 4.89 0.73", "O 159 (Ga2Zn, was Ga2Zn2) 2.72 -2.97 -3.41 -3.24 -3.59 0.67", "Zn 36 (4 O) 3.03 -22.1 -33.5 -33.6 -35.1 0.66", "O 160 (Ga2Zn, was Ga2Zn2) 3.25 -2.23 3.28 3.12 3.40 0.37", "Ga 20 (4 O) 3.26 8.7 -9.8 -9.9 -10.4 0.81", "O 88 (GaZn2) 3.31 4.17 -3.55 -3.37 -3.73 0.90", "O 107 (Ga2Zn) 3.36 4.48 4.59 4.20 4.83 0.13", "O 148 (GaZn3) 3.40 -2.56 2.32 2.27 -2.43 1.00", "O 138 (GaZn2) 3.47 -4.25 3.80 3.44 3.93 0.76", "O 111 (GaZn2) 3.49 3.90 3.99 3.81 4.10 0.49", "O 94 (Ga2Zn) 3.62 5.50 5.72 5.40 5.86 0.25", "Ga 0 (4 O) 3.64 14.5 17.5 17.6 18.1 0.48", "O 129 (GaZn2) 3.67 5.18 5.06 4.71 5.23 0.31", "Ga 31 (4 O, was 5 O) 3.81 -11.8 17.1 17.2 17.6 0.33", "Ga 34 (5 O) 3.96 -18.4 24.8 25.0 25.6 0.87", "Ga 32 (4 O) 3.96 -18.7 -18.4 -18.3 -19.3 0.94"]}, "run_times": ["r²SCAN ground state, with core levels and field gradients, in VASP, 2 runs (161 to 162 atoms): 511 to 645 s each on 16 vCPUs (AMD EPYC).", "LAK ground state, with core levels and field gradients, in VASP (161 atoms): 364 s on 16 vCPUs (AMD EPYC).", "HSE06 ground state, with core levels and field gradients, in VASP (161 atoms): 3,407 s on 16 vCPUs (AMD EPYC)."]}